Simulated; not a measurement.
{"formula": "C18H16S2", "space_group": "P-1", "property": "refractive index and optical absorption", "method": {"name": "r²SCAN+rVV10 by independent particles, moved to HSE06's gap, without excitons, local fields, phonons or spin–orbit coupling", "program": "dft", "known_error": "In our tests on three crystals of molecules or rare-gas atoms the refractive index was 6 to 9% too high, partly because their relaxed cells are denser than the measured ones."}, "notes": ["Local fields, which are strong in a molecule or a molecular ion, would lower the index most along its bonds, and can halve the birefringence.", "The onsets rest on HSE06's gap, which is too narrow in such crystals, and leave out excitons, which lower a real edge and so take back much of that error, or reverse it. In our two tests, that gap lay 0.3 and 0.4 eV above the measured edge of absorption.", "Coordinates of k are in the reciprocal axes of the conventional cell."], "caution": "The crystal's structure or ground state is in some doubt; see the notes after the results.", "values": {"refractive_index_at_long_wavelengths": 2.07, "electronic_permittivity": 4.29, "refractive_index_at_589_nm": 2.35, "refractive_index_at_589_nm_by_polarisation": {"at 27° from a": 1.66, "at 22° from b": 2.32, "at 14° from c": 2.91}, "birefringence_at_long_wavelengths": 0.758, "birefringence_at_589_nm": 1.256, "abbe_number": null, "onset_of_direct_absorption_at_1_per_μm_eV": 2.43, "onset_above_band_gap_eV": 0.02, "onset_of_direct_absorption_at_10_per_μm_eV": 2.62, "direct_absorption_at_589_nm_per_μm": 0, "efficiency_of_an_ideal_solar_cell_0.5_μm_thick_by_direct_absorption_percent": 13.1}, "structure": {"cell": {"a": 3.895, "b": 9.124, "c": 9.782, "alpha": 106, "beta": 89.51, "gamma": 96.9}, "sites": [["C", "2i", 0.0416, 0.1035, 0.1943], ["C", "2i", 0.0558, 0.9858, 0.0647], ["C", "2i", 0.0714, 0.7567, 0.8016], ["C", "2i", 0.0725, 0.6328, 0.6645], ["C", "2i", 0.1793, 0.8424, 0.0589], ["C", "2i", 0.1827, 0.7336, 0.9283], ["C", "2i", 0.2945, 0.9036, 0.3167], ["C", "2i", 0.2974, 0.8066, 0.1856], ["C", "2i", 0.4239, 0.6543, 0.1709], ["H", "2i", 0.1882, 0.4023, 0.3834], ["H", "2i", 0.1692, 0.5316, 0.681], ["H", "2i", 0.2338, 0.6721, 0.586], ["H", "2i", 0.2223, 0.5582, 0.1274], ["H", "2i", 0.2799, 0.6258, 0.9225], ["H", "2i", 0.3791, 0.8728, 0.4093], ["H", "2i", 0.3581, 0.3611, 0.9008], ["H", "2i", 0.5087, 0.6466, 0.2744], ["S", "2i", 0.1602, 0.0832, 0.36]], "relaxed_in": "r²SCAN+rVV10", "starting_structure": "a measured one from the Crystallography Open Database"}, "ground_state": {"method": "r²SCAN+rVV10", "program": "dft", "energy_above_hull_meV_per_atom": 124, "magnetic_order": "none"}, "notes_on_the_results": {"notes": ["Every transition is moved up by 0.60 eV, which makes the least direct gap 2.43 eV, as in HSE06. That is also its band gap, to within 0.02 eV.", "The transition across r²SCAN+rVV10's least direct gap, at a point near k = (−0.02, 0.3, 0.33), is weak: its Kane energy 2|p|²/m is 0.23 eV, as a mean over polarisations. The first transition at that point whose mean Kane energy is 1 eV or more lies 1.66 eV higher.", "Some polarisation reaches 1 per μm at 2.43 eV, and at 2.64 eV all of them do, a spread of 0.22 eV. The first polarisation lies at 13° from c and the last at 35° from b, 88° apart.", "Up to 9 eV, the mean ε₂, smoothed by 0.1 eV, has 7 peaks, of which the lowest in energy and the most prominent are 7.1 at 2.8 eV, 4.3 at 4.3 eV, 4.4 at 5.1 eV and 3.2 at 6.5 eV.", "The mean index rises by 0.6542 from 656 to 486 nm, for an Abbe number of 2.1, which doesn't count, since the crystal absorbs at or near those wavelengths.", "Sunlight (AM1.5G) offers 7.4 mA/cm² above the band gap of 2.41 eV, of which a film 500 nm thick on a mirror, with no reflection at its front, absorbs 6.7. With only the radiative loss of a perfect absorber with that gap, a film's efficiency would be 13.1%.", "The remaining notes are on the crystal's structure and ground state.", "In our tests on crystals of molecules, so narrow a gap in r²SCAN+rVV10 was typically 25 to 40% narrower than HSE06's, which may itself be too narrow."]}, "run_times": {"this_property": ["HSE06 single point with band energies (36 atoms, 36 k-points, bands at 7 k-points): 23 s on 16 vCPUs (AMD EPYC).", "r²SCAN+rVV10 single point with independent-particle optics (36 atoms, 60 k-points, 30-point k-mesh for the optics, 134 bands, k·p interpolation between the k-points): 20 s on 16 vCPUs (AMD EPYC).", "r²SCAN+rVV10 single point with independent-particle optics (36 atoms, 60 k-points, 1 k-point for the optics, 47 empty bands): 16 s on 16 vCPUs (AMD EPYC).", "Together these used 16 vCPU-minutes."]}}